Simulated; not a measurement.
{"material": "amorphous InGaZnO₄", "defect": "C in place of Ga", "method": "These results are calculated by density functional theory, in the hybrid HSE06 unless a key names another functional. The film is modelled by 6 periodic cells, with no surface, which were chosen from 8 for a low energy and a wide gap. First the learned potential PET-MAD-S 1.6 quenched them from the melt at about 60 K/ps, with springs to keep hot anions from pairing. r²SCAN then aged each by keeping whichever of over 100 local disturbances lowered it, and r²SCAN+rVV10 relaxed it to zero stress. Plain r²SCAN then relaxed its atoms once more. Each site is a random Ga atom of a cell. The film only relaxes about the defect, and isn't melted or annealed with it, so an impurity that was there during growth may be bonded otherwise. Our plane-wave PAW DFT code relaxed each charge at fixed volume and spin, first in r²SCAN (500 eV) from distorted starts and from the neighbouring charges' structures, and then in HSE06 (450 eV) from the best of those, at the k-point (¼, ¼, ¼), with Γ too for the band edges. Spin–orbit coupling and zero-point motion are left out. Charged cells have Kumagai and Oba's correction, and vertical levels that of Gake et al., both in our own code, with the film's dielectric constants from perturbation theory in r²SCAN, at Γ in one to three of its cells.", "known_error": "In our tests, mostly on vacancies, H and main-group guests in oxides and nitrides, a site's thermodynamic level in HSE06 moved by 0.05 eV in VASP at the same structures (root mean square), by 0.2 in a cell four times as large, and by 0.2 with 60% more starts, which moved a mean of six sites by 0.1. Most hardly moved, and a few by 1 eV or more. Those starts moved HSE06's vertical levels by 0.4 eV, and formation energies in both HSE06 and r²SCAN by 0.2, apart from two sites in Si₃N₄. Where we compared them, HSE06's gaps of such cells lay from about 1.5 eV under measured ones (SiO₂ and AlN) to about 1 over (Nb₂O₅), so whether a level near an edge is in a real film's gap isn't settled.", "check_against_measurements": "In HSE06, eleven vertical levels in amorphous oxides were 0.9 eV from measured absorption, photoemission and detrapping energies (root mean square), which misses our bar of 0.6, though an absorption also has the attraction that these leave out. The error in a change was 1.2 eV, against 2.1 for predicting none. HSE06's thermodynamic levels in two silicate glasses failed against redox potentials in melts: under 80% of pairs were in order, and changes were worse than predicting none. A melt compensates each charge and these cells don't, and the errors follow the defect's charge, by about 1 eV for each unit.", "definitions": "A level is the Fermi level at which two relaxed charges are equal in energy, whatever barrier lies between them. A vertical level keeps the atoms of its first charge, and has no attraction between electron and hole. Each method's edges are its own highest filled and lowest empty levels of the same cell with nothing added. They can be tail states, and they and the film's own traps can lie on the miscoordinated atoms that a fast quench leaves. U is the level at which a charge gains an electron less that at which it loses one. It is given only at sites where every carrier is on or beside the defect, and the spin on the C changes in both steps with no bond between anions made or broken, so its mean needn't be the difference of the mean levels. A carrier counts as spread if under about half of it lies in a sphere of 15 atoms' volume. So small a cell can't hold a shallow, hydrogen-like state. A state with no unpaired electron is spin-restricted. Each method has its own state of each charge, which is the lowest that it found, except that one with a spread carrier has to be 0.7 eV lower to count, and one with a carrier trapped elsewhere 0.5 eV. Charges that weren't tried can be lower, as the film itself can trap further carriers. A bond is any contact within 0.45 Å of the covalent radii's sum that no third atom bridges at over 80°. Formation energies have the Fermi level at the method's own valence edge, and exchange atoms with graphite and α-Ga. They leave out what the glass itself gained, where undoing the defect shows a gain. If the C held all the change, its formal valence would be the charge plus 3. An atom's spin or share is that in its Voronoi cell.", "charges_tried": ["+1", "0", "−1"], "site": "6 of 6", "place_angstrom": [4.9, 6.99, 5.09], "bonds_of_the_Ga_that_was_there_in_r2scan": "O at 1.83, O at 1.84, O at 1.85, O at 1.85 Å", "the_host_cells_atoms_by_number_of_bonds_in_r2scan": {"Ga": {"4": 10, "5": 4, "6": 1}, "In": {"5": 8, "6": 7}, "O": {"3": 29, "4": 31}, "Zn": {"3": 1, "4": 10, "5": 4}}, "structure_before_relaxing_made_from_the_r2scan_host": {"lattice_angstrom": [[10.852, 0.009, 0.116], [0.005, 11.096, 0.023], [0.115, 0.02, 10.898]], "positions_angstrom": {"Ga1": [1.98, 8.16, 0.97], "Ga2": [5.51, 4.21, 3.62], "Ga3": [10.78, 1.68, 2.45], "Ga4": [3.16, 4.22, 8.77], "Ga5": [2.85, 0.72, 4.8], "Ga6": [7.01, 8.14, 6.9], "Ga7": [9.15, 3.21, 10.74], "Ga8": [-0.01, 5.17, 2.72], "Ga9": [3.76, 7.09, 9.47], "Ga10": [5.55, 5.18, 7.57], "Ga11": [4.86, 7.73, 2.02], "Ga12": [1.64, 10.48, 9.37], "Ga13": [3.97, 1.52, 7.95], "Ga14": [0.06, 2.41, 5.04], "In15": [0.74, 5.44, 10.12], "In16": [9.33, 0.13, 10.84], "In17": [3.83, 9.48, 6.91], "In18": [6.89, 8.58, 10.39], "In19": [1.81, 6.89, 6.87], "In20": [9.7, 8.4, 8.48], "In21": [9.42, 7.43, 0.89], "In22": [0.25, 2.29, 8.01], "In23": [10.63, 9.72, 3.07], "In24": [7.03, 9.74, 2.78], "In25": [8.84, 0.07, 5.67], "In26": [7.78, 1.88, 2.81], "In27": [2.65, 11.22, 1.82], "In28": [6.36, 1.34, 10.68], "In29": [6.59, 5.05, 0.94], "O30": [7.24, 0.03, 4.24], "O31": [2.4, 2.44, 8.46], "O32": [6.36, 2.83, 1.26], "O33": [9.89, 6.07, 4.13], "O34": [5.69, 9.21, 1.35], "O35": [6.45, 10.56, 9.72], "O36": [4.61, 5.48, 9.2], "O37": [4.25, 0.77, 0.54], "O38": [7.52, 0.29, 1.38], "O39": [4.84, 8.38, 10.06], "O40": [3.23, 7.75, 5.34], "O41": [2.32, 6.85, 10.66], "O42": [8.4, 1.73, 9.76], "O43": [2.53, 4.11, 10.57], "O44": [-0.14, 0.96, 6.41], "O45": [4.26, 1.05, 6.19], "O46": [8.71, 8.5, 2.8], "O47": [10.74, 3.49, 9.83], "O48": [7.59, 7.55, 8.59], "O49": [2.96, 8.03, 8.11], "O50": [9.97, 6.67, 9.68], "O51": [7.92, 4.44, 10.33], "O52": [2.38, 10.36, 5.8], "O53": [7.41, 1.24, 6.77], "O54": [4.79, 6.08, 1.21], "O55": [9.07, 9.21, 10.45], "O56": [1.63, 5.49, 5.31], "O57": [1.62, 2.02, 1.53], "O58": [10.26, 9.62, 5.09], "O59": [10.41, 0.04, 1.59], "O60": [4.02, 0.57, 3.37], "O61": [1.85, 5.41, 2.53], "O62": [0.33, 8.14, 1.71], "O63": [2.05, 2.44, 4.96], "O64": [2.31, 9.88, 11.06], "O65": [9.35, 2.55, 1.52], "O66": [4.03, 3.65, 2.54], "O67": [5.84, 9.59, 6.77], "O68": [3.09, 8.12, 2.42], "O69": [3.36, 10.88, 8.65], "O70": [6.24, 2.58, 4.07], "O71": [5.53, 6.85, 6.8], "O72": [7.85, 7.39, 5.49], "O73": [10.42, 3.55, 6.54], "O74": [10.58, 7.14, 6.85], "O75": [5.79, 7.75, 3.66], "O76": [4.19, 3.95, 7.16], "O77": [1.3, 11.23, 3.43], "O78": [8.48, 9.68, 7.24], "O79": [10.24, 5.44, 1.14], "O80": [9.61, 1.44, 4.08], "O81": [7.25, 4.56, 7.67], "O82": [7.41, 6.98, 0.69], "O83": [0.5, 0.83, 9.68], "O84": [4.46, 5.23, 4.71], "O85": [0.61, 9.52, 8.22], "O86": [7.01, 5.08, 3.0], "O87": [1.76, 5.32, 8.25], "O88": [5.48, 2.07, 8.86], "O89": [0.21, 3.41, 3.37], "Zn90": [6.93, 10.81, 7.91], "Zn91": [4.45, 10.25, 10.31], "Zn92": [3.23, 5.01, 1.14], "Zn93": [7.74, 6.73, 3.68], "Zn94": [10.51, 5.32, 5.87], "Zn95": [1.59, 2.38, 10.54], "Zn96": [7.19, 2.69, 8.01], "Zn97": [9.67, 7.8, 5.23], "Zn98": [2.2, 3.36, 3.05], "Zn99": [2.99, 4.13, 5.66], "Zn100": [5.96, 1.13, 5.34], "Zn101": [0.63, 10.22, 6.4], "Zn102": [4.82, 1.91, 2.2], "Zn103": [8.26, 5.74, 8.96], "Zn104": [2.43, 6.71, 3.83], "C105": [4.9, 6.99, 5.09]}}, "gap_in_hse06_ev": 2.77, "gap_in_r2scan_ev": 1.54, "levels": [{"charges": "+1/0", "above_valence_edge_in_hse06_ev": null, "below_conduction_edge_in_hse06_ev": null, "notes_on_hse06": ["Here there is no value, as a carrier is spread over the cell at charge 0."]}, {"charges": "0/−1", "above_valence_edge_in_hse06_ev": null, "below_conduction_edge_in_hse06_ev": null, "notes_on_hse06": ["Here there is no value, as a carrier is spread over the cell at charge 0 and −1."]}], "states_in_hse06": [{"charge": "+1", "unpaired_electrons": 0, "lowest_of_the_charges_tried_at_fermi_levels": "throughout the gap", "formation_energy_in_r2scan_ev": 0.42, "correction_included_in_hse06_ev": 0.03, "bonds_of_the_added_C": "O at 1.24, O at 1.30, O at 1.30 Å", "unpaired_electrons_tried_in_either_method": [0], "starts": {"HSE06": 1, "r²SCAN": 7}, "largest_force_ev_per_angstrom": 0.013, "relaxed_positions_of_atoms_that_moved_over_0.15_angstrom": {"Ga1": [1.91, 8.2, 0.82], "Ga2": [5.71, 4.23, 3.62], "Ga3": [10.78, 1.91, 2.4], "Ga4": [3.28, 4.24, 9.03], "Ga5": [3.27, 1.15, 5.06], "Ga6": [6.99, 8.3, 6.72], "Ga10": [5.49, 5.05, 7.47], "Ga11": [4.73, 7.71, 1.44], "Ga12": [1.63, 10.32, 9.2], "In17": [3.76, 9.51, 6.77], "In19": [1.64, 7.15, 7.06], "In21": [9.34, 7.3, 0.67], "In22": [0.26, 2.12, 8.06], "In23": [10.45, 9.59, 2.76], "In24": [7.19, 9.8, 2.87], "In25": [9.05, 0.08, 5.75], "In27": [2.71, 11.08, 1.89], "In28": [6.34, 1.26, 10.8], "In29": [6.52, 4.95, 0.78], "O30": [7.44, 0.1, 4.29], "O31": [2.4, 2.4, 8.65], "O32": [6.2, 2.84, 1.33], "O34": [6.04, 8.9, 1.57], "O39": [4.75, 8.3, 10.46], "O40": [2.37, 8.32, 5.45], "O43": [2.54, 4.11, 10.73], "O45": [4.6, 1.33, 6.33], "O46": [8.67, 8.35, 2.56], "O47": [10.8, 3.35, 9.88], "O48": [7.45, 7.57, 8.38], "O49": [3.34, 7.91, 7.99], "O50": [9.94, 6.58, 9.55], "O51": [7.86, 4.25, 10.2], "O52": [2.47, 10.94, 6.04], "O53": [7.62, 1.28, 6.93], "O54": [4.75, 5.94, 1.14], "O56": [1.85, 5.58, 5.41], "O57": [1.59, 1.77, 1.51], "O58": [10.2, 9.62, 4.85], "O59": [10.2, 0.21, 1.67], "O60": [3.95, 0.8, 3.43], "O61": [1.88, 5.8, 2.68], "O62": [0.21, 8.14, 1.33], "O63": [2.1, 2.59, 5.17], "O65": [9.3, 2.76, 1.6], "O66": [4.02, 3.86, 2.93], "O68": [3.16, 8.26, 2.19], "O70": [6.56, 2.71, 4.14], "O71": [5.36, 6.79, 6.52], "O72": [7.65, 7.75, 5.12], "O73": [10.84, 3.66, 6.63], "O74": [10.41, 7.06, 6.8], "O75": [4.76, 7.07, 4.36], "O76": [4.07, 3.86, 7.35], "O77": [1.45, 10.25, 3.19], "O80": [9.82, 1.54, 4.05], "O82": [7.4, 6.77, 0.18], "O83": [0.39, 0.57, 9.53], "O84": [5.3, 5.08, 5.24], "O85": [0.82, 9.0, 8.25], "O86": [6.99, 5.24, 2.81], "O88": [5.5, 2.09, 9.04], "O89": [0.42, 3.56, 3.39], "Zn92": [3.12, 5.01, 1.37], "Zn93": [7.98, 6.65, 3.56], "Zn96": [7.23, 2.73, 8.23], "Zn98": [2.34, 4.17, 3.91], "Zn99": [2.24, 4.09, 6.58], "Zn100": [6.3, 1.37, 5.48], "Zn101": [1.24, 9.9, 5.09], "Zn102": [4.55, 2.12, 2.16], "Zn103": [8.11, 5.78, 8.98], "Zn104": [2.64, 7.21, 3.9], "C105": [5.13, 6.36, 5.31]}}, {"charge": "0", "unpaired_electrons": 1, "carriers": "some spread over the cell", "bonds_of_the_added_C": "O at 1.24, O at 1.30, O at 1.30 Å", "atoms_with_most_spin": [{"atom": "In24", "spin": 0.04, "from_the_added_atom_angstrom": 4.7, "bonds": "O at 1.97, O at 2.03, O at 2.10, O at 2.16 Å"}], "unpaired_electrons_tried_in_either_method": [1], "starts": {"HSE06": 2, "r²SCAN": 17}, "largest_force_ev_per_angstrom": 0.015, "relaxed_positions_of_atoms_that_moved_over_0.15_angstrom": {"Ga1": [1.91, 8.2, 0.83], "Ga2": [5.72, 4.24, 3.61], "Ga3": [10.79, 1.92, 2.4], "Ga4": [3.3, 4.23, 9.03], "Ga5": [3.28, 1.16, 5.06], "Ga6": [7.0, 8.31, 6.72], "Ga10": [5.49, 5.07, 7.47], "Ga11": [4.73, 7.72, 1.44], "Ga12": [1.64, 10.32, 9.2], "In17": [3.76, 9.51, 6.77], "In19": [1.65, 7.15, 7.05], "In21": [9.34, 7.3, 0.67], "In22": [0.25, 2.12, 8.06], "In23": [10.44, 9.6, 2.76], "In24": [7.19, 9.81, 2.87], "In25": [9.05, 0.09, 5.75], "In27": [2.7, 11.08, 1.9], "In28": [6.35, 1.26, 10.8], "In29": [6.51, 4.95, 0.77], "O30": [7.43, 0.12, 4.3], "O31": [2.42, 2.4, 8.65], "O32": [6.2, 2.85, 1.33], "O34": [6.04, 8.91, 1.55], "O39": [4.75, 8.3, 10.45], "O40": [2.38, 8.32, 5.45], "O43": [2.56, 4.1, 10.73], "O45": [4.61, 1.34, 6.33], "O46": [8.67, 8.34, 2.56], "O47": [10.81, 3.36, 9.89], "O48": [7.44, 7.57, 8.38], "O49": [3.34, 7.9, 7.99], "O50": [9.94, 6.58, 9.55], "O51": [7.86, 4.25, 10.19], "O52": [2.48, 10.94, 6.04], "O53": [7.63, 1.29, 6.94], "O54": [4.75, 5.95, 1.14], "O56": [1.85, 5.58, 5.41], "O57": [1.61, 1.78, 1.51], "O58": [10.2, 9.62, 4.86], "O59": [10.22, 0.22, 1.67], "O60": [3.96, 0.8, 3.43], "O61": [1.88, 5.81, 2.68], "O62": [0.21, 8.14, 1.33], "O63": [2.11, 2.59, 5.17], "O65": [9.3, 2.78, 1.61], "O66": [4.02, 3.87, 2.93], "O68": [3.17, 8.26, 2.19], "O70": [6.57, 2.73, 4.15], "O71": [5.35, 6.8, 6.51], "O72": [7.65, 7.74, 5.13], "O73": [10.83, 3.66, 6.62], "O74": [10.41, 7.06, 6.8], "O75": [4.76, 7.08, 4.35], "O76": [4.07, 3.88, 7.34], "O77": [1.46, 10.23, 3.2], "O80": [9.83, 1.54, 4.05], "O82": [7.4, 6.76, 0.16], "O83": [0.4, 0.57, 9.54], "O84": [5.31, 5.09, 5.23], "O85": [0.83, 9.0, 8.24], "O86": [6.99, 5.25, 2.8], "O88": [5.5, 2.11, 9.05], "O89": [0.43, 3.57, 3.39], "Zn92": [3.11, 5.01, 1.38], "Zn93": [7.98, 6.65, 3.55], "Zn96": [7.25, 2.75, 8.24], "Zn98": [2.34, 4.18, 3.92], "Zn99": [2.24, 4.09, 6.59], "Zn100": [6.31, 1.39, 5.49], "Zn101": [1.24, 9.9, 5.09], "Zn102": [4.54, 2.13, 2.15], "Zn103": [8.12, 5.78, 8.98], "Zn104": [2.64, 7.23, 3.89], "C105": [5.13, 6.37, 5.3]}}, {"charge": "−1", "unpaired_electrons": 0, "carriers": "some spread over the cell", "bonds_of_the_added_C": "O at 1.24, O at 1.29, O at 1.30 Å", "other_minima": [{"uncorrected_energy_over_this_in_hse06_ev": 0.67, "unpaired_electrons": 2}, {"uncorrected_energy_over_this_in_hse06_ev": 0.91, "unpaired_electrons": 0, "carriers": "on or beside the defect"}], "unpaired_electrons_tried_in_either_method": [0, 2], "starts": {"HSE06": 3, "r²SCAN": 27}, "largest_force_ev_per_angstrom": 0.025, "relaxed_positions_of_atoms_that_moved_over_0.15_angstrom": {"Ga1": [1.91, 8.2, 0.82], "Ga2": [5.71, 4.24, 3.6], "Ga3": [10.79, 1.93, 2.39], "Ga4": [3.31, 4.23, 9.02], "Ga5": [3.28, 1.17, 5.06], "Ga6": [7.01, 8.32, 6.71], "Ga8": [0.07, 5.29, 2.68], "Ga10": [5.49, 5.08, 7.45], "Ga11": [4.73, 7.72, 1.42], "Ga12": [1.64, 10.32, 9.19], "In17": [3.77, 9.51, 6.76], "In19": [1.65, 7.15, 7.04], "In21": [9.33, 7.3, 0.66], "In22": [0.23, 2.11, 8.05], "In23": [10.43, 9.61, 2.76], "In24": [7.19, 9.81, 2.86], "In25": [9.05, 0.09, 5.74], "In27": [2.7, 11.08, 1.9], "In29": [6.5, 4.95, 0.75], "O30": [7.43, 0.13, 4.3], "O31": [2.42, 2.41, 8.63], "O32": [6.19, 2.86, 1.33], "O34": [6.04, 8.92, 1.53], "O36": [4.75, 5.51, 9.19], "O39": [4.74, 8.3, 10.44], "O40": [2.38, 8.32, 5.45], "O43": [2.56, 4.1, 10.72], "O45": [4.61, 1.35, 6.33], "O46": [8.66, 8.34, 2.55], "O47": [10.82, 3.36, 9.89], "O48": [7.42, 7.57, 8.37], "O49": [3.34, 7.9, 7.98], "O50": [9.94, 6.58, 9.54], "O51": [7.86, 4.24, 10.17], "O52": [2.49, 10.94, 6.03], "O53": [7.63, 1.3, 6.94], "O54": [4.74, 5.95, 1.14], "O56": [1.84, 5.58, 5.41], "O57": [1.62, 1.79, 1.51], "O58": [10.19, 9.62, 4.85], "O59": [10.23, 0.23, 1.65], "O60": [3.96, 0.81, 3.42], "O61": [1.88, 5.82, 2.68], "O62": [0.21, 8.15, 1.33], "O63": [2.11, 2.59, 5.17], "O65": [9.29, 2.79, 1.61], "O66": [4.01, 3.88, 2.93], "O68": [3.17, 8.27, 2.18], "O70": [6.57, 2.75, 4.15], "O71": [5.33, 6.81, 6.49], "O72": [7.65, 7.72, 5.13], "O73": [10.82, 3.65, 6.61], "O74": [10.41, 7.05, 6.8], "O75": [4.76, 7.09, 4.34], "O76": [4.07, 3.9, 7.32], "O77": [1.46, 10.22, 3.19], "O80": [9.83, 1.55, 4.04], "O82": [7.39, 6.76, 0.15], "O83": [0.42, 0.57, 9.54], "O84": [5.32, 5.1, 5.21], "O85": [0.83, 9.01, 8.22], "O86": [6.98, 5.26, 2.78], "O88": [5.5, 2.13, 9.05], "O89": [0.43, 3.58, 3.38], "Zn92": [3.11, 5.01, 1.37], "Zn93": [7.98, 6.65, 3.53], "Zn96": [7.26, 2.76, 8.25], "Zn98": [2.34, 4.2, 3.92], "Zn99": [2.23, 4.09, 6.59], "Zn100": [6.32, 1.4, 5.49], "Zn101": [1.24, 9.91, 5.09], "Zn102": [4.52, 2.13, 2.13], "Zn103": [8.12, 5.79, 8.97], "Zn104": [2.64, 7.25, 3.87], "C105": [5.12, 6.38, 5.29]}}]}